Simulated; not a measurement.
{"formula": "PdGa4Al", "space_group": "I4/mcm", "property": "relaxed structure and formation energy", "method": {"name": "r²SCAN", "program": "dft", "known_error": "On alloys and other crystals with few anions or none in our tests, it missed measured formation enthalpies by 0.05 eV per atom and volumes by 1.5% on average. Its competing phases and elements may have used any of our builds. Put on one zero, their energies agreed within 0.13 meV per atom in nine of ten, but about one magnetic run in fifty ended in another state."}, "notes": ["A learned potential took the relaxation's first steps, and DFT finished it. No distortion of lower symmetry was looked for, except any that an order of spins or orbitals brings, so the crystal may be unstable against one.", "The hull is built from a list of measured and predicted phases of these elements, in the same method. Most of those were relaxed by a learned potential and then loosely by DFT, which in a few left the potential's cell as it was.", "In our tests the cohesive energies of 22 transition metals missed by 0.4 eV per atom on average, and a compound carries its elements' errors in proportion.", "The states at the Fermi level are averaged over about 0.1 eV.", "The formation energy is relative to fcc Pd (ferromagnetic in r²SCAN, unlike the real metal; the moments lower that metal by about 10 meV per Pd atom), α-Ga and fcc Al.", "Our list of phases has no other structure of this formula, so none was compared."], "values": {"formation_energy_eV_per_atom": -0.261, "energy_above_hull_meV_per_atom": 48, "cohesive_energy_eV_per_atom": 3.44, "band_gap_eV": 0.0, "states_at_fermi_level_per_eV_per_atom": 0.16, "unenhanced_sommerfeld_coefficient_mJ_per_K2_per_mol_of_atoms": 0.38, "density_g_per_cm3": 6.77, "volume_Å3_per_atom": 16.86, "magnetic_order": "none", "dimensions_of_bonding": 3, "is_polar": false, "nearest_neighbours_Å": {"Pd–Al": 2.48, "Ga–Ga": 2.63}, "neighbours": {"Pd": "2 Al at 2.48 Å and 8 Ga at 2.69 Å", "Ga": "5 Ga at 2.63 to 2.90 Å, 2 Pd at 2.69 Å and 2 Al at 2.81 Å", "Al": "2 Pd at 2.48 Å (180° apart) and 8 Ga at 2.81 Å"}, "lowest_mixture_of_other_formulas": [{"formula": "Ga", "share_of_atoms": 0.667}, {"formula": "PdAl", "space_group": "P2_13", "share_of_atoms": 0.333, "formation_energy_eV_per_atom": -0.926, "structure_is_from": "the Materials Project"}], "energy_above_that_mixture_meV_per_atom": 48}, "structure": {"cell": {"a": 6.39, "c": 9.911}, "sites": [["Pd", "4a", 0, 0, 0.25], ["Ga", "16l", 0.1456, 0.6456, 0.1387], ["Al", "4c", 0, 0, 0]], "relaxed_in": "r²SCAN", "before_relaxation": {"source": "a calculated one from the Alexandria database", "space_group": "I4/mcm", "cell": {"a": 6.466, "c": 10.016}, "sites": [["Pd", "4a", 0, 0, 0.25], ["Ga", "16l", 0.1464, 0.6464, 0.1379], ["Al", "4c", 0, 0, 0]]}}, "notes_on_the_results": {"notes": ["The relaxed crystal is itself among the listed phases, one from Alexandria.", "No moments survive from a start with parallel spins.", "Its electrons could fill whole bands, but these overlap the next by at least 0.70 eV."]}, "run_times": {"relaxation_and_ground_state": ["The learned potential PET-MAD, first guess at the structure, which DFT may not use (12 atoms): 13 s on 4 vCPUs (AMD EPYC).", "r²SCAN single point, 4 runs (12 atoms): from 10 s (200 k-points, light settings) to 17 s (432 k-points) on 4 vCPUs (AMD EPYC), summing to 56 s.", "r²SCAN relaxation, 2 runs (12 atoms): 7 s (200 k-points, 5 steps) and 11 s (432 k-points, 4 steps) on 16 vCPUs (AMD EPYC).", "r²SCAN single point with band energies (12 atoms, 6×6×6 k-mesh, bands at 105 k-points): 9 s on 16 vCPUs (AMD EPYC).", "Together these used 12 vCPU-minutes."]}}